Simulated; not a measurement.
{"formula": "BaIn2Te4", "space_group": "I4/m", "property": "band gap", "method": {"name": "HSE06, without phonons or spin–orbit coupling, but for the values that name the coupling", "program": "dft", "known_error": "In our tests on 150 semiconductors to which it gave 1 to 4 eV, HSE06 missed the measured gap by 0.3 eV on average, and was up to about 1 eV too narrow in ionic ones."}, "notes": ["The change that spin–orbit coupling makes to the gap is from HSE06 made self-consistent with it.", "In our tests on 16 gaps under 4 eV, HSE06 with the coupling was 0.2 eV narrower than measured on average, and it can be 1 eV narrower in an ionic crystal.", "Coordinates of k are in the reciprocal axes of the conventional cell."], "values": {"band_gap_eV": 1.56, "gap_type": "indirect", "valence_top_at": "Γ", "conduction_bottom_at": "zone-boundary point k = (1, 0, 0)", "least_direct_gap_eV": 2.38, "least_direct_gap_at": "zone-boundary point k = (1, 0, 0)", "band_gap_with_spin_orbit_eV": 1.34, "least_direct_gap_with_spin_orbit_eV": 2.24}, "structure": {"cell": {"a": 8.726, "c": 6.925}, "sites": [["Ba", "2a", 0, 0, 0], ["In", "4d", 0, 0.5, 0.25], ["Te", "8h", 0.2042, 0.3481, 0]], "relaxed_in": "r²SCAN+rVV10", "starting_structure": "a calculated one from the Alexandria database"}, "ground_state": {"method": "r²SCAN+rVV10", "program": "dft", "energy_above_hull_meV_per_atom": 89, "band_gap_eV": 1.22, "band_gap_with_spin_orbit_eV": 1.02, "magnetic_order": "none"}, "notes_on_the_results": {"notes": ["The remaining notes are on the crystal's structure and ground state.", "The crystal lies 89 meV per atom above another structure of this formula, one from the Materials Project in space group Cccm."]}, "run_times": {"this_property": ["HSE06 single point with band energies, 2 runs (7 atoms): 12 s (3×3×3 k-mesh, bands at 1 k-point) and 30 s (4×4×4 k-mesh, bands at 2 k-points) on 16 vCPUs (Intel Xeon).", "HSE06+SOC single point with band energies (7 atoms, 3×3×3 k-mesh, bands at 1 k-point): 1.8 min on 16 vCPUs (Intel Xeon).", "Together these used 40 vCPU-minutes."]}}